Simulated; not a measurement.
{"formula": "Cu4Au3", "space_group": "Immm", "property": "Mössbauer parameters", "of": {"nucleus": "197Au"}, "method": {"name": "r²SCAN", "program": "dft", "known_error": "Those of linear gold(I) were 11 to 38% too small, and those of square-planar gold(III) up to 1.9 mm/s off, most of all where the measured one is near zero."}, "notes": ["Spin–orbit coupling is left out, which can move the gradients at and beside Au. In our tests it moved some heavy elements' by next to nothing, and Bi's in Bi₂Se₃ by over half."], "values": {"sites": {"Au1": {"isomer_shift_mm_per_s": null, "quadrupole_splitting_mm_per_s": 0.83, "Vzz_1e21_V_per_m2": 7.14, "asymmetry": 0.79, "Vzz_axis": "along b"}, "Au2": {"isomer_shift_mm_per_s": null, "quadrupole_splitting_mm_per_s": 0.89, "Vzz_1e21_V_per_m2": 8.08, "asymmetry": 0.5, "Vzz_axis": "along b"}}}, "structure": {"cell": {"a": 2.785, "b": 3.594, "c": 19.749}, "sites": [["Cu", "4i", 0, 0, 0.281], ["Cu", "4i", 0, 0, 0.4267], ["Au", "2a", 0, 0, 0], ["Au", "4i", 0, 0, 0.1468]], "relaxed_in": "r²SCAN", "starting_structure": "a calculated one from the Alexandria database"}, "ground_state": {"method": "r²SCAN", "program": "dft", "energy_above_hull_meV_per_atom": 4, "magnetic_order": "none"}, "notes_on_the_results": {"notes": ["The parameters are for atoms at rest. Velocities are for the γ ray of 77.3 keV. The splitting has the sign of eQVzz, for the ground level's tabulated quadrupole moment Q of +547 mb (Stone, IAEA, INDC(NDS)-0833, 2021). A site's number counts its element's sites in the structure's order.", "At Au1 the isomer shift comes out as +1.54 mm/s.", "At Au2 the isomer shift comes out as +1.79 mm/s.", "By Löwdin's projections in the DFT code, Au1's d orbitals hold 9.75 electrons, and dxy + dx²−y² − (dxz + dyz)/2 − dz² is −0.02, with z along the axis of Vzz; Au2's d orbitals hold 9.75 electrons, and dxy + dx²−y² − (dxz + dyz)/2 − dz² is −0.02, with z along the axis of Vzz. These counts move charge from anions to cations, so they compare only between sites with like neighbours, and to about 0.03 electron. A positive imbalance makes Vzz more positive, but uneven p orbitals, which aren't counted, often outweigh it.", "The isomer shift is against a source in Pt, from the density at the nucleus by a straight line that is fitted to the measured shifts of 12 sites. It misses those by nearly a fifth of their range, so the shift isn't given as a value."]}, "run_times": {"this_property": ["r²SCAN single point with electric field gradients (7 atoms, 4,320 k-points): 1.9 min on 4 vCPUs (Intel Xeon).", "r²SCAN single point with electric field gradients on a coarser k-mesh as a check (7 atoms, 2,352 k-points): 1.8 min on 4 vCPUs (Intel Xeon).", "r²SCAN single point (7 atoms, 880 k-points): 42 s on 4 vCPUs (AMD EPYC).", "Together these used 18 vCPU-minutes."]}}